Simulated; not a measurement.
{"formula": "TlCeCuS3", "space_group": "Cmcm", "property": "effective masses", "method": {"name": "r²SCAN without spin–orbit coupling or phonons, as the bare bands' conductivity masses, averaged over each edge's carriers at 300 K", "program": "The DFT code and BoltzTraP2 26.3.1"}, "notes": ["A carrier's mass is the harmonic mean over directions.", "The distance to the next band is the least at one k-point, among the states within 0.1 eV of the edge.", "A density-of-states mass gives the effective density of states at 300 K, and can lie under the conductivity mass where a band isn't parabolic.", "Spin–orbit coupling on its heavy atoms can change the masses markedly.", "Values are capped at 50 mₑ. A heavier mass is only rough, and the interpolation's noise can make it far too light.", "Coordinates of k are in the reciprocal axes of the conventional cell.", "The remaining notes are on the crystal's structure and ground state.", "r²SCAN leaves the 4f electron of trivalent Ce at the Fermi level, which can make an insulator a metal. A partly filled 4f shell has several states in r²SCAN, and a calculation can end in one that is up to 0.1 eV per atom above the lowest.", "r²SCAN puts Cu's and Ag's filled d levels too high, so such a compound's gap is typically 0.6 to 1.1 eV too narrow, and can close.", "With spin–orbit coupling a gap in r²SCAN is usually too narrow, so it needn't be nearer the real one than the gap without."], "caution": "Some of these results are doubtful; see the notes after them.", "values": {"electron_mass_mₑ": 27, "electron_masses_by_direction_mₑ": {"along a": 12, "along c": 37, "along b": "over 50"}, "electron_density_of_states_mass_mₑ": 21, "effective_density_of_conduction_states_at_300_K_per_cm3": 2.4e+21, "conduction_bottom_at": "Γ", "distance_to_the_next_conduction_band_eV": 0.0, "hole_mass_mₑ": 2.0, "hole_masses_by_direction_mₑ": {"along a": 1.1, "along b": 2.7, "along c": 6.1}, "hole_density_of_states_mass_mₑ": 3.9, "effective_density_of_valence_states_at_300_K_per_cm3": 2e+20, "valence_top_at": "Γ", "distance_to_the_next_valence_band_eV": 0.0}, "structure": {"cell": {"a": 4.007, "b": 13.934, "c": 10.449}, "sites": [["Tl", "4c", 0, 0.2552, 0.25], ["Ce", "4a", 0, 0, 0], ["Cu", "4c", 0, 0.5343, 0.25], ["S", "4c", 0, 0.9405, 0.25], ["S", "8f", 0, 0.3762, 0.5662]], "relaxed_in": "r²SCAN", "starting_structure": "a calculated one from the Alexandria database"}, "ground_state": {"method": "r²SCAN", "program": "dft", "energy_above_hull_meV_per_atom": 0, "magnetic_order": "none"}, "notes_on_the_results": {"notes": ["The conduction band comes within 0.02 eV of its bottom at a point near k = (0, 0.44, 0) too.", "Electrons, whose edge lies at Γ: 12.4 mₑ along a, 37.4 along c and 340 along b, with a harmonic mean of 27.2. Their band comes within 0.02 eV of that edge at a point near k = (0, 0.44, 0), where the gap counts as direct. Their density-of-states mass, with all bands and valleys, is 20.7 mₑ. At the edge's own wavevector, the next band lies 0.03 eV higher. Among the states within 0.1 eV of the edge, that vertical distance falls to zero.", "The valence band comes within 0.02 eV of its top at a point near k = (0, 0.44, 0) too.", "HSE06 puts the conduction bottom at zone-boundary point k = (0.5, 0.5, 0), so the electrons' masses may differ from these.", "With spin–orbit coupling the conduction bottom is at the zone-boundary point k = (0.5, 0.5, 0), so the electrons' masses may differ from these.", "The gap of these bands, 0.76 eV, is well under HSE06's with spin–orbit coupling, 1.39, so their edges may be other states than the real ones, or have other shapes.", "The conduction band may be cerium's 4f, which r²SCAN misplaces.", "The remaining notes are on the crystal's structure and ground state.", "Its Ce comes out tetravalent, with no moment, which is doubtful in a compound without N, O, F or Cl: in our tests Ce was trivalent in all 30 such compounds that had a gap and a measured structure, though most of their formulas ask for that. So the real crystal, if it exists, may have moments on Ce, and then a narrower gap or none, whatever the method's usual error."], "on_the_method": {"known_error": "We have no test on bands as narrow as its electrons', whose masses depend strongly on the functional, and whose real carriers often hop as small polarons."}}, "run_times": {"this_property": ["r²SCAN single point with band energies, 3 runs (12 atoms, 96 k-points): from 24 s (bands at 2 k-points) to 36 s (bands at 42 k-points) on 4 vCPUs (Intel Xeon), summing to 85 s.", "r²SCAN single point with band energies, 4 runs (12 atoms, 96 k-points): from 15 s (bands at 216 k-points) to 39 s (bands at 320 k-points) on 16 vCPUs (Intel Xeon), summing to 1.9 min.", "BoltzTraP2, band interpolation and Boltzmann transport (12 atoms, 18 bands, 488 irreducible k-points): 23 s on 4 vCPUs (AMD EPYC).", "Together these used 37 vCPU-minutes."]}}